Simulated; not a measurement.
{"formula": "RbTlOsCl6", "space_group": "C2", "property": "orbital make-up of the electronic states", "method": {"name": "r²SCAN+rVV10, with Löwdin's projections of the states", "program": "our DFT code", "known_error": "In our tests on 61 crystals, our DFT code and VASP agreed within 0.05 eV on a centre and 1 point on a share nine times in ten, but another choice of orbitals often changes a share by 10 to 60% of itself, and typically moves a centre by 0.1 eV, or by 0.3 for an early metal's d and 0.7 for a metal's p."}, "notes": ["Our DFT code projects the states on free atoms' orbitals, made orthogonal by Löwdin's method, and our own script averages over energy, so counts and shares are approximate.", "A shell's centre is the mean energy of the middle 80% of its filled states, over all its element's atoms, and its marks are the means around their 10% and 90% points. Its count includes its share of the bonds, so a formally empty shell has one too.", "Energies are from the valence-band top, and states are counted down to −12 eV, or −17 for Rb 4p, Tl 6s, Tl 6p and Cl 3p. A shell may have gaps between its marks, so its centre is a mean and needn't be a level. Weight in a distant band can pull a mark far out, and the centre too.", "The shares of the highest filled and the lowest empty state are means over any states that are degenerate with them. Those within 0.3 eV can differ, since a flatter band nearby can outweigh that state.", "The rest of the states lies in shells that aren't named, such as most elements' outer s, or in no orbital, as between the atoms. Most metals' empty p shells aren't projected on, so their neighbours' counts and shares take in part of that weight.", "These states are calculated without spin–orbit coupling, which would split Os 5d, Rb 4p and Tl 6p.", "The remaining notes are on the crystal's structure and ground state.", "Without a U, the gap in r²SCAN+rVV10 of a compound with moments on an open d shell can be several times too narrow.", "The magnetic orders were compared without spin–orbit coupling, which is strong on Os, and can change which is lowest.", "r²SCAN+rVV10 can choose the wrong magnetic order, or give one to a crystal that really has none."], "caution": "The crystal's structure or ground state is in some doubt; see the notes after the results.", "structure": {"cell": {"a": 14.49, "b": 11.737, "c": 7.25, "beta": 118.67}, "sites": [["Rb", "2a", 0, 0, 0], ["Rb", "2b", 0, 0.3543, 0.5], ["Tl", "4c", 0.1825, 0.64, 0.1063], ["Os", "4c", 0.237, 0.2732, 0.2993], ["Cl", "4c", 0.1147, 0.4147, 0.2325], ["Cl", "4c", 0.1322, 0.2066, 0.9506], ["Cl", "4c", 0.1448, 0.6273, 0.6333], ["Cl", "4c", 0.1458, 0.1563, 0.4272], ["Cl", "4c", 0.1622, 0.8415, 0.3587], ["Cl", "4c", 0.1755, 0.892, 0.8283]], "relaxed_in": "r²SCAN+rVV10", "starting_structure": "a calculated one from the Alexandria database"}, "values": {"filled_shells": {"Rb 4p": {"electrons_per_atom": 6.0, "centre_eV": -10.32, "lower_mark_eV": -10.5, "upper_mark_eV": -10.1}, "Tl 6s": {"electrons_per_atom": 1.9, "centre_eV": -4.08, "lower_mark_eV": -6.0, "upper_mark_eV": -1.5}, "Tl 6p": {"electrons_per_atom": 0.8, "centre_eV": null, "lower_mark_eV": null, "upper_mark_eV": -1.3}, "Os 5d": {"electrons_per_atom": 6.0, "centre_eV": -3.49, "lower_mark_eV": -5.7, "upper_mark_eV": -0.3}, "Cl 3p": {"electrons_per_atom": 5.4, "centre_eV": -3.31, "lower_mark_eV": -5.5, "upper_mark_eV": -1.7}}, "shares_within_0.3_eV_of_the_valence_band_top_percent": {"Os 5d": 62, "Cl 3p": 32, "Tl 6p": 2, "Tl 6s": 2, "the rest": 2}, "shares_within_0.3_eV_of_the_conduction_band_bottom_percent": {"Os 5d": 68, "Cl 3p": 27, "Tl 6p": 2, "Tl 6s": 1, "the rest": 2}, "shares_of_the_highest_filled_state_percent": {"Os 5d": 64, "Cl 3p": 33, "Tl 6p": 1, "Tl 6s": 1, "the rest": 2}, "shares_of_the_lowest_empty_state_percent": {"Os 5d": 70, "Cl 3p": 25, "Tl 6p": 3, "Tl 6s": 1, "the rest": 2}}, "ground_state": {"method": "r²SCAN+rVV10", "program": "our DFT code", "energy_above_hull_meV_per_atom": 95, "magnetic_order": "antiferromagnetic", "kind_of_order_is_decided_in_this_method": false}, "notes_on_the_results": {"notes": ["Part of Tl 6p lies far down, among the s bands, which pull its lower mark down to −15.9 eV, and can pull its centre too, which comes out at −5.98 eV, so neither is given as a value.", "The highest energy at which Rb 4p holds most of the states is −10.10 eV, and the next band begins 3.70 eV above that.", "The remaining notes are on the crystal's structure and ground state.", "The crystal's relaxation began in space group P312 with 9 atoms in the primitive cell, and didn't keep that symmetry.", "The magnetic order is undecided, since the orders that were compared may have ended in different structures or states."]}, "run_times": {"this_property": ["Our DFT code, r²SCAN+rVV10 single point with density of states (36 atoms, 4×4×4 k-mesh, 7×7×7 k-mesh for the density of states, spin-polarised): 62 min on 16 vCPUs (Intel Xeon)."]}}